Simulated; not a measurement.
{"material": "amorphous SiO₂/largely crystalline HfO₂ with an oxide layer of 75% Ba and 25% Ti", "family": "dipole layers between amorphous silica and largely crystalline hafnia", "design": {"dopant": "Ba", "codopant": "Ti", "share": 25}, "added_cations_1e14_per_cm2": {"Ba": 5.44, "Ti": 1.81}, "method": "Learned potentials made this structure. NEP89 quenched the two films, and PET-MAD relaxed them, and then, with every mass set to 25 u, melted the middle of the stack at 5000 K, held it at 3200 K for 4.5 ps, cooled it to 1400 K in 9 ps and then to 100 K, and relaxed it. r²SCAN at 500 eV (PAW, Γ point, dipole correction) then relaxed it for up to 12 steps, towards 0.12 eV/Å. Atoms tagged 0 stayed where the potentials put them, and those tagged 2 moved as one body. The undoped stacks' and crystalline oxides' values were calculated beforehand in the DFT code, with the same PAW files. A threshold shift is the vacuum step of a blank, which is the same stack with a layer of HfO₂, less this stack's.", "check_against_measurements": "This method missed its check: for six elements, differences between mean shifts were 0.32 V off, where 0.25 was allowed and predicting no change gives 0.44. That supports a large change's direction, and not its size. The other quantities are unchecked. No measured shift was compared for Ba. Measured with Ti alone, in other stacks: about +0.25 V for 1 nm of its oxide (Maeng et al., Applied Physics Letters 96, 082905, 2010).", "limits": "There is no silicon channel, gate metal or fixed charge, and the layer was put at the interface by hand. The potentials have no explicit long-range electrostatics. PET-MAD's energies favour large dipoles more than r²SCAN's do, so it probably exaggerates differences between layers. The slab's free faces can set its gap. The melt's height is fixed by an assumed volume for each oxide, which the added thickness mostly repeats.", "note": "This is one small glass. Its step scatters from glass to glass by 0.6 to 1.2 V, depending on the layer, so only the mean of many is a prediction. A state's shares are as the DFT code divides it among the atoms, and another division would give other shares.", "zero_of_the_shifts": "The blank only adds HfO₂ to HfO₂, which should shift nothing, yet its vacuum step lies 0.26 ± 0.05 V from that of the stack with no layer, for an unknown cause. So the zero of these shifts is unsure by about that much, and those from the blank were mostly more negative than the measured ones.", "threshold_shift_of_all_cells_V": {"mean": -1.033, "standard_error": 0.081, "cells": 127, "mean_from_the_stack_with_no_layer": -0.768}, "r2SCAN": {"vacuum_step_hafnia_less_silica_eV": -0.544, "slab_gap_eV": 3.295, "highest_filled_state_shares": {"O": 0.95, "Si": 0.04, "Hf": 0.0, "Ba": 0.01, "Ti": 0.0}, "lowest_empty_state_shares": {"O": 0.56, "Si": 0.39, "Hf": 0.0, "Ba": 0.04, "Ti": 0.0}, "threshold_shift_V": -1.027, "largest_force_left_eV_per_angstrom": 0.354, "dopants": {"Ba": {"effective_coordination_number": 5.15, "oxygen_bond_angstrom": 2.694, "share_of_its_oxygens_on_Si": 0.73, "share_of_its_oxygens_on_Hf": 0.41}, "Ti": {"effective_coordination_number": 3.88, "oxygen_bond_angstrom": 1.86, "share_of_its_oxygens_on_Si": 0.22, "share_of_its_oxygens_on_Hf": 0.78}}, "Si_O_Si_bridges": 39, "oxygens_on_one_Si": 17, "O_O_bonds": 0}, "structure_from_the_learned_potentials": {"cell_angstrom": [10.5, 10.5, 29.0], "elements": "O Si Si O O Si Si O O Si O O O O O O Si Si O O O O O Si O O O O O Si O O Si Si Si O O O O O Si O Si O O Si O Si O O O O O O Si Si Si O Si O Si O O O O O Si Si Si O O O O O O O Hf O O Hf Hf O Hf O Hf O O Hf O O O Hf O O Hf O Hf O O Hf O O O O Hf O O O Hf Hf O O O Hf O Hf O Hf O O O Hf O Hf O Hf O O O Hf O O Hf O O Hf O Hf O O O Hf O O O O O O Ba Ba O Ba Ba Ti O O O Ba O Ba O Ti", "tags": "011101101001001000001100111100000101100011010011010001100011010011011000122121121211212112122221111211222212211222212111211221121211122122112122111111111111111111", "positions_angstrom": [[3.617, 1.126, 7.148], [2.91, 4.064, 15.863], [6.134, 3.309, 11.619], [7.618, 0.7, 9.71], [2.63, 7.328, 5.321], [6.801, 0.496, 11.091], [3.122, 3.651, 12.775], [6.095, 4.151, 5.558], [1.312, 7.822, 9.556], [1.507, 3.139, 5.944], [9.418, 0.23, 5.775], [3.612, 9.102, 9.754], [2.141, 4.634, 5.705], [0.182, 6.115, 5.767], [4.573, 3.28, 12.121], [10.441, 2.784, 5.612], [6.279, 2.517, 5.748], [1.749, 6.162, 6.097], [7.219, 9.412, 6.627], [8.988, 1.961, 7.698], [3.559, 5.33, 16.643], [3.484, 4.02, 14.339], [2.459, 2.173, 5.047], [8.832, 9.543, 6.728], [3.995, 0.805, 18.244], [5.23, 0.386, 10.623], [6.1, 3.152, 9.986], [2.895, 10.481, 11.864], [9.32, 8.074, 6.331], [2.61, 7.685, 8.417], [4.846, 8.746, 6.088], [6.202, 2.205, 7.347], [6.778, 5.261, 6.549], [0.091, 4.973, 16.285], [9.443, 6.507, 6.703], [10.078, 1.536, 10.069], [7.007, 4.474, 12.273], [1.699, 2.822, 7.539], [9.465, 6.393, 8.334], [7.808, 2.2, 5.297], [2.234, 0.763, 13.202], [7.278, 9.811, 12.034], [3.26, 8.761, 5.864], [10.095, 6.272, 10.874], [5.09, 1.649, 5.032], [9.194, 1.832, 6.073], [2.986, 1.38, 9.57], [3.659, 0.168, 10.445], [9.324, 9.931, 8.226], [5.203, 7.422, 11.113], [3.969, 6.852, 8.73], [2.619, 8.9, 7.342], [6.53, 4.688, 8.048], [2.08, 2.346, 12.693], [7.626, 7.849, 15.698], [3.077, 2.262, 8.175], [6.088, 8.315, 6.994], [6.265, 6.781, 6.504], [0.035, 6.822, 9.494], [2.301, 4.814, 12.064], [3.602, 1.123, 5.517], [6.858, 1.866, 12.06], [8.343, 5.433, 6.204], [1.749, 6.509, 7.705], [5.228, 10.217, 15.797], [3.074, 7.868, 14.656], [5.746, 3.326, 8.425], [9.08, 0.932, 9.001], [4.843, 7.917, 9.677], [5.972, 8.356, 8.627], [3.092, 10.142, 5.014], [4.138, 3.494, 8.275], [1.434, 0.86, 18.41], [0.296, 7.873, 21.962], [0.345, 9.624, 23.917], [3.375, 0.957, 14.364], [1.711, 9.622, 22.442], [4.264, 5.89, 19.49], [2.757, 9.837, 16.526], [6.96, 2.616, 22.461], [0.075, 7.889, 19.876], [5.548, 0.87, 21.972], [8.073, 6.145, 18.532], [4.244, 2.782, 19.811], [9.551, 4.367, 23.553], [9.236, 7.9, 18.366], [8.403, 9.62, 23.982], [0.167, 4.394, 19.747], [6.985, 4.304, 18.346], [8.071, 4.366, 22.174], [1.005, 6.283, 16.659], [6.959, 6.117, 22.46], [3.146, 9.62, 23.977], [8.405, 6.12, 23.982], [1.71, 2.622, 22.44], [6.704, 9.666, 20.306], [5.262, 7.711, 19.807], [7.908, 2.414, 16.46], [8.537, 8.086, 14.381], [6.963, 9.618, 22.456], [9.425, 9.65, 20.141], [4.208, 9.501, 20.028], [5.589, 2.616, 23.933], [5.544, 4.365, 21.974], [1.709, 6.122, 22.442], [2.826, 7.873, 22.158], [9.448, 6.018, 20.049], [8.074, 7.868, 22.169], [9.55, 7.869, 23.552], [5.638, 4.319, 19.872], [1.444, 8.081, 18.356], [5.545, 7.861, 21.974], [8.404, 2.616, 23.986], [9.552, 0.869, 23.551], [5.59, 6.114, 23.933], [2.698, 9.661, 18.696], [0.294, 4.371, 21.961], [5.41, 0.847, 19.849], [9.173, 0.721, 18.194], [1.849, 4.308, 18.513], [0.347, 2.622, 23.918], [2.672, 2.478, 18.66], [6.701, 0.845, 18.329], [4.293, 4.37, 23.555], [5.589, 9.618, 23.923], [2.514, 6.258, 18.202], [1.484, 6.214, 20.18], [2.828, 0.87, 22.156], [6.7, 2.536, 20.335], [4.293, 7.869, 23.555], [6.718, 6.091, 20.334], [6.674, 7.8, 18.466], [10.457, 0.916, 19.826], [2.824, 4.374, 22.158], [0.346, 6.12, 23.919], [7.977, 9.555, 18.621], [0.299, 0.876, 21.96], [4.294, 0.869, 23.553], [1.447, 9.653, 20.342], [1.404, 2.583, 20.332], [8.076, 0.868, 22.166], [4.374, 8.326, 15.945], [3.147, 2.621, 23.969], [3.147, 6.123, 23.974], [0.943, 0.023, 13.712], [7.942, 6.496, 16.527], [3.448, 2.688, 16.644], [6.073, 7.588, 15.176], [0.484, 8.652, 15.632], [7.552, 0.32, 14.488], [9.768, 4.746, 17.759], [7.61, 7.223, 12.133], [2.739, 7.314, 12.287], [7.976, 2.263, 18.184], [7.844, 9.241, 16.53], [9.62, 4.941, 15.02], [3.942, 7.921, 17.939], [7.147, 4.492, 15.196], [9.436, 2.756, 19.581], [10.304, 3.407, 11.677], [1.296, 3.865, 15.912], [3.808, 0.758, 16.121]]}, "structure_after_r2SCAN": {"cell_angstrom": [10.5, 10.5, 29.0], "elements": "O Si Si O O Si Si O O Si O O O O O O Si Si O O O O O Si O O O O O Si O O Si Si Si O O O O O Si O Si O O Si O Si O O O O O O Si Si Si O Si O Si O O O O O Si Si Si O O O O O O O Hf O O Hf Hf O Hf O Hf O O Hf O O O Hf O O Hf O Hf O O Hf O O O O Hf O O O Hf Hf O O O Hf O Hf O Hf O O O Hf O Hf O Hf O O O Hf O O Hf O O Hf O Hf O O O Hf O O O O O O Ba Ba O Ba Ba Ti O O O Ba O Ba O Ti", "tags": "011101101001001000001100111100000101100011010011010001100011010011011000122121121211212112122221111211222212211222212111211221121211122122112122111111111111111111", "positions_angstrom": [[3.617, 1.126, 7.148], [3.198, 3.539, 15.52], [6.111, 3.045, 11.536], [7.484, 0.613, 9.552], [2.63, 7.328, 5.321], [6.787, 0.292, 10.978], [3.142, 3.31, 12.5], [6.095, 4.151, 5.558], [1.308, 7.791, 9.548], [1.507, 3.139, 5.944], [9.418, 0.23, 5.775], [3.569, 9.044, 9.636], [2.141, 4.634, 5.705], [0.182, 6.115, 5.767], [4.503, 2.856, 11.748], [10.441, 2.784, 5.612], [6.279, 2.517, 5.748], [1.749, 6.162, 6.097], [7.219, 9.412, 6.627], [8.988, 1.961, 7.698], [3.889, 4.802, 16.264], [3.713, 3.62, 13.993], [2.459, 2.173, 5.047], [8.832, 9.543, 6.728], [4.338, 0.264, 17.804], [5.175, 0.17, 10.642], [6.227, 3.065, 9.914], [2.698, 10.259, 11.678], [9.32, 8.074, 6.331], [2.61, 7.685, 8.417], [4.846, 8.746, 6.088], [6.202, 2.205, 7.347], [6.778, 5.261, 6.549], [0.376, 4.353, 15.823], [9.443, 6.507, 6.703], [9.903, 1.491, 10.157], [6.851, 4.241, 12.278], [1.699, 2.822, 7.539], [9.465, 6.393, 8.334], [7.808, 2.2, 5.297], [2.075, 0.516, 13.023], [7.406, 9.572, 11.782], [3.26, 8.761, 5.864], [10.254, 6.048, 10.799], [5.09, 1.649, 5.032], [9.194, 1.832, 6.073], [2.998, 1.349, 9.544], [3.599, 0.074, 10.379], [9.324, 9.931, 8.226], [5.145, 7.382, 11.083], [3.969, 6.852, 8.73], [2.619, 8.9, 7.342], [6.53, 4.688, 8.048], [2.006, 2.099, 12.542], [7.964, 7.374, 15.207], [3.077, 2.262, 8.175], [6.088, 8.315, 6.994], [6.265, 6.781, 6.504], [0.111, 6.702, 9.446], [2.338, 4.516, 11.846], [3.602, 1.123, 5.517], [6.874, 1.636, 11.971], [8.343, 5.433, 6.204], [1.749, 6.509, 7.705], [5.475, 9.752, 15.203], [3.327, 7.327, 14.332], [5.746, 3.326, 8.425], [9.004, 0.908, 9.0], [4.832, 7.915, 9.655], [5.972, 8.356, 8.627], [3.092, 10.142, 5.014], [4.138, 3.494, 8.275], [1.788, 0.312, 17.943], [0.636, 7.32, 21.48], [0.685, 9.071, 23.435], [3.27, 0.555, 14.112], [2.05, 9.069, 21.96], [4.598, 5.358, 19.046], [3.101, 9.275, 16.128], [7.299, 2.062, 21.979], [0.412, 7.343, 19.404], [5.888, 0.317, 21.49], [8.421, 5.617, 18.032], [4.596, 2.244, 19.36], [9.891, 3.814, 23.071], [9.61, 7.374, 17.858], [8.743, 9.067, 23.5], [0.49, 3.84, 19.283], [7.265, 3.829, 17.827], [8.411, 3.812, 21.692], [1.287, 5.673, 16.187], [7.299, 5.564, 21.978], [3.486, 9.067, 23.495], [8.745, 5.567, 23.5], [2.05, 2.068, 21.958], [7.044, 9.103, 19.818], [5.627, 7.187, 19.333], [8.258, 1.896, 16.024], [8.913, 7.621, 13.917], [7.302, 9.064, 21.974], [9.758, 9.099, 19.66], [4.559, 8.967, 19.591], [5.929, 2.063, 23.451], [5.884, 3.812, 21.492], [2.049, 5.569, 21.96], [3.165, 7.32, 21.676], [9.784, 5.482, 19.553], [8.414, 7.314, 21.687], [9.889, 7.316, 23.07], [5.972, 3.798, 19.391], [1.8, 7.524, 17.89], [5.885, 7.308, 21.492], [8.744, 2.062, 23.504], [9.891, 0.316, 23.069], [5.93, 5.561, 23.451], [3.064, 9.11, 18.256], [0.634, 3.818, 21.479], [5.764, 0.315, 19.377], [9.537, 0.172, 17.704], [2.182, 3.765, 18.084], [0.686, 2.069, 23.436], [3.016, 1.935, 18.232], [7.051, 0.288, 17.857], [4.632, 3.817, 23.072], [5.929, 9.065, 23.441], [2.864, 5.713, 17.783], [1.814, 5.666, 19.716], [3.168, 0.317, 21.674], [7.06, 2.004, 19.825], [4.633, 7.316, 23.072], [7.067, 5.553, 19.847], [7.035, 7.263, 17.975], [10.811, 0.355, 19.352], [3.164, 3.821, 21.676], [0.685, 5.567, 23.437], [8.317, 9.015, 18.14], [0.639, 0.322, 21.478], [4.634, 0.316, 23.071], [1.778, 9.1, 19.865], [1.735, 2.026, 19.864], [8.416, 0.315, 21.684], [4.705, 7.851, 15.494], [3.487, 2.068, 23.487], [3.487, 5.57, 23.492], [0.738, -0.166, 13.533], [8.332, 6.011, 16.014], [3.843, 2.2, 16.263], [6.414, 7.086, 14.701], [0.754, 8.054, 15.438], [8.56, -0.054, 14.013], [10.05, 4.159, 17.292], [7.547, 6.933, 11.877], [2.681, 6.986, 12.034], [8.337, 1.701, 17.738], [8.175, 8.758, 16.05], [9.945, 4.238, 14.516], [4.318, 7.395, 17.5], [7.236, 3.988, 14.944], [9.779, 2.192, 19.131], [10.317, 3.453, 11.798], [1.598, 3.229, 15.573], [4.096, 0.242, 15.705]]}, "run_times": ["melt and quench of 2 cells with the learned potential PET-MAD, 64 runs (162 atoms): 2,388 to 5,431 s each on 4 vCPUs (AMD EPYC, Intel Xeon).", "r²SCAN relaxation, 127 runs (162 atoms): 102 to 823 s each on 16 vCPUs (AMD EPYC, Intel Xeon).", "HSE06 single point, 4 runs (162 atoms): 502 to 1,070 s each on 16 vCPUs (AMD EPYC, Intel Xeon)."]}